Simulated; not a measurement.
{"formula": "Mg2GeS4", "space_group": "Pnma", "property": "surface energy and band edges", "of": {"face": "(2 0 1)", "termination": "S (out of 3 S), with half a plane of Mg at 0.40 Å, MgS at 0.58 Å, 2 S (out of 3 S) at 0.90 Å and Ge at 1.57 Å beneath it as cut"}, "method": {"name": "r²SCAN on a slab, with HSE06 for the band edges that are marked so", "program": "dft", "known_error": "In our tests on ten faces, ionisation energies were on average 0.4 eV off in HSE06 and 0.8 in r²SCAN, and up to 1.1 and 1.7 too low (MgO), and seven faces' affinities 0.3 and 0.4 eV off on average, and up to 0.9 and 1.2; the surface energy is untested."}, "notes": ["The band edges are the crystal's own, and leave out the face's states in the gap.", "The cut isn't flat, but goes round some atoms.", "The cut breaks 13.7 Mg–S (2.56 to 2.66 Å) bonds per nm², for the two new faces together.", "The slab is bare and stoichiometric. A learned potential (PET-OMat) chose its cut and starting positions, from which r²SCAN relaxed it, with its middle held. A reconstruction may have been missed.", "The remaining notes are on the crystal's structure and ground state.", "The gap in r²SCAN is typically 20 to 30% too narrow, by our tests."], "caution": "Some of these results are doubtful; see the notes after them.", "structure": {"cell": {"a": 12.83, "b": 7.463, "c": 6.024}, "sites": [["Mg", "4a", 0, 0, 0], ["Mg", "4c", 0.2307, 0.25, 0.4957], ["Ge", "4c", 0.4107, 0.25, 0.913], ["S", "4c", 0.0685, 0.25, 0.744], ["S", "4c", 0.4075, 0.25, 0.2763], ["S", "8d", 0.167, 0.5179, 0.2492]], "relaxed_in": "r²SCAN", "starting_structure": "a calculated one from the Materials Project", "slab": {"atoms": 140, "thickness_A": 22.0, "surface_cell": {"a": 7.46, "b": 17.6, "gamma": 90.0}}}, "values": {"surface_energy_J_per_m2": 0.53, "ionisation_energy_eV": 6.49, "electron_affinity_eV": 3.71, "ionisation_energy_hse06_eV": 6.92, "electron_affinity_hse06_eV": 3.43, "gap_at_face_eV": 2.53, "filled_surface_states_above_valence_top_eV": 0.26, "tensile_surface_stress_averaged_over_directions_N_per_m": 0.4, "outer_atoms_move_out_from_slab_middle_A": {"S": 0.09}}, "ground_state": {"method": "r²SCAN", "program": "dft", "energy_above_hull_meV_per_atom": 0, "magnetic_order": "none"}, "notes_on_the_results": {"notes": ["Relaxing moves Mg atoms by up to 1.1 Å, so the values are of a face that has rearranged, and may no longer end as it was cut."]}, "run_times": {"this_property": ["The learned potential PET-OMat, first guess at the structure, which DFT may not use (28 atoms): 9 s on 4 vCPUs (Intel Xeon).", "The learned potential PET-OMat, screening and relaxations of candidate slabs, 3 runs (at most 128 atoms): from 64 s (1 face) to 5.7 min (13 faces) on 16 vCPUs, summing to 8.5 min.", "r²SCAN relaxation in a fixed cell, 6 runs (cell with vacuum): from 21 s (28 atoms, 9 k-points, 5 steps) to 5.7 min (168 atoms, 4 k-points, 5 steps) on 16 vCPUs (AMD EPYC), summing to 12 min.", "r²SCAN single point, 5 runs (28 atoms): from 22 s (24 k-points) to 43 s (12 k-points, cell with vacuum) on 4 vCPUs (AMD EPYC), summing to 2.6 min.", "r²SCAN single point, 7 runs (cell with vacuum): from 19 s (84 atoms, 2 k-points) to 4.0 min (168 atoms, 4 k-points) on 16 vCPUs (AMD EPYC), summing to 10 min.", "r²SCAN single point with band energies, 3 runs (cell with vacuum): from 67 s (56 atoms, 12 k-points, bands at 16 k-points) to 6.6 min (140 atoms, 6 k-points, bands at 14 k-points) on 16 vCPUs (AMD EPYC), summing to 14 min.", "r²SCAN single point with band energies (28 atoms, 18 k-points, bands at 1 k-point): 16 s on 4 vCPUs (AMD EPYC).", "HSE06 single point with band energies (28 atoms, 18 k-points, bands at 1 k-point): 33 s on 32 vCPUs (AMD EPYC).", "HSE06 single point (28 atoms, 4 k-points, cell with vacuum): 3.1 min on 16 vCPUs (AMD EPYC).", "HSE06 single point, 2 runs (cell with vacuum): 13 min (112 atoms, 1 k-point) and 60 min (84 atoms, 2 k-points) on 32 vCPUs (AMD EPYC).", "Together these used 52 vCPU-hours.", "These runs were for 3 cuts of its faces together."]}}